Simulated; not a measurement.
{"formula": "Sc4Pt3Sn", "space_group": "R-3m", "property": "Bader charges", "method": {"name": "r²SCAN, with Bader's analysis of the density", "program": "our DFT code", "known_error": "In our tests on over 100 crystals, our DFT code's and VASP's mean charges of an element differed by 0.01 e in the median, and by about 0.3 e at most, in perchlorates, where our DFT code's match a calculation with all the electrons."}, "notes": ["Sites are numbered by element in the order of the structure's list, and are given only where an element's atoms differ by 0.05 e or more.", "A Bader charge is not an oxidation state: in a salt it's usually smaller, and in an alloy it also counts how the atoms share the space.", "Our own script averages the atoms' charges, and gives any maximum of the density on a bond between two like atoms of a non-metal or metalloid to those atoms.", "Electrons between the atoms, as in an electride, count as an atom's unless the density has a maximum there.", "The values leave out spin–orbit coupling."], "values": {"mean_charges_e": {"Sc": 1.61, "Pt": -1.9, "Sn": -0.73}, "charges_of_unlike_sites_e": {"Pt1": -1.95, "Pt2": -1.88}, "mean_basin_volumes_Å3": {"Sc": 10.7, "Pt": 27.6, "Sn": 24.9}}, "structure": {"cell": {"a": 4.732, "c": 23.292}, "sites": [["Sc", "6c", 0, 0, 0.1172], ["Sc", "6c", 0, 0, 0.3695], ["Pt", "3a", 0, 0, 0], ["Pt", "6c", 0, 0, 0.2399], ["Sn", "3b", 0, 0, 0.5]], "relaxed_in": "r²SCAN", "starting_structure": "a calculated one from the Alexandria database"}, "ground_state": {"method": "r²SCAN", "program": "our DFT code", "energy_above_hull_meV_per_atom": 68, "magnetic_order": "none"}, "run_times": {"this_property": ["Our DFT code, r²SCAN single point with Bader charges (8 atoms, 784 k-points): 22 s on 4 vCPUs (AMD EPYC)."]}}